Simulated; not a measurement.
{"formula": "Cs2SnCl6", "space_group": "Fm-3m", "property": "refractive index and optical absorption", "method": {"name": "r²SCAN+rVV10 by independent particles, moved to HSE06's gap, without excitons, local fields, phonons or spin–orbit coupling", "program": "dft", "known_error": "In our tests on 54 crystals with direct gaps over 1.2 eV, it missed the refractive index measured below the gap by 3% on average, while Abbe numbers were about a quarter too high, and absorption near the edge was often only half the measured."}, "notes": ["The onsets share the error of HSE06's gap. In our tests on 31 oxides and halides of Zn, Cd, Ga, In, Ge, Sn or Sb, HSE06's gap was nearly always narrower than the measured one, by 0.55 eV on average.", "The remaining notes are on the crystal's structure and ground state.", "The gap of a halide in r²SCAN+rVV10 is typically 25 to 35% too narrow, by our tests."], "values": {"refractive_index_at_long_wavelengths": 1.75, "electronic_permittivity": 3.05, "refractive_index_at_589_nm": 1.77, "abbe_number": 37, "onset_of_direct_absorption_at_1_per_μm_eV": 4.31, "onset_above_band_gap_eV": 0.36, "onset_of_direct_absorption_at_10_per_μm_eV": 5.07, "direct_absorption_at_589_nm_per_μm": 0, "efficiency_of_an_ideal_solar_cell_0.5_μm_thick_by_direct_absorption_percent": 0.0}, "measured": ["The measured optical gap is 4.89 eV, from a direct-gap Tauc plot, at an unstated temperature, by diffuse reflectance, on a powder, taken here to be of the form with space group Fm-3m (Karim et al., Chemistry of Materials, 2019).", "Another published value of the optical gap is about 4.53 eV, from a Tauc plot for direct transitions, at an unstated temperature, by diffuse reflectance, on a powder, taken here to be of the form with space group Fm-3m (Zhang, thesis, 2023).", "The measured refractive index is 1.672, in white light, by immersion in oils, on a powder (Swanson et al., NBS Circular 539, 1955).", "A measured optical gap includes the effect of vibrations, which usually narrow it, by as much as 1 eV in the widest gaps. The exciton's binding lowers it too, and only some calculations include that. It can lie above a calculated one where the gap is indirect or forbidden, or where it is read from a Tauc plot, which depends on the kind of transition that is assumed.", "An index that is measured with visible or near-infrared light lies above its long-wavelength limit, and the more so the nearer the light is to the gap.", "Measured: refractive index 1.647 (at 589 nm).", "Measured: refractive index 1.672 (cubic, at 589 nm)."], "structure": {"cell": {"a": 10.284}, "sites": [["Cs", "8c", 0.25, 0.25, 0.25], ["Sn", "4a", 0, 0, 0], ["Cl", "24e", 0.2384, 0, 0]], "relaxed_in": "r²SCAN+rVV10", "starting_structure": "a measured one from the Crystallography Open Database"}, "ground_state": {"method": "r²SCAN+rVV10", "program": "dft", "energy_above_hull_meV_per_atom": 0, "magnetic_order": "none"}, "notes_on_the_results": {"notes": ["Every transition is moved up by 0.88 eV, which makes the least direct gap 3.94 eV, as in HSE06. That is also its band gap.", "The transition across r²SCAN+rVV10's least direct gap, at Γ, is forbidden or nearly so: its Kane energy 2|p|²/m is under 0.01 eV. The first transition at that point whose mean Kane energy is 1 eV or more lies 0.35 eV higher.", "Direct absorption that is under 1 per μm, but can still matter in a thick piece, begins at the least direct gap of 3.94 eV.", "Up to 11 eV, the mean ε₂, smoothed, has peaks of 0.90 at 5.2 eV, 3.1 at 7.7 eV and 4.8 at 10.3 eV."]}, "run_times": {"this_property": ["HSE06 single point with band energies (9 atoms, 3×3×3 k-mesh, bands at 3 k-points): 12 s on 16 vCPUs (AMD EPYC).", "r²SCAN+rVV10 single point with independent-particle optics, 2 runs (9 atoms, 4×4×4 k-mesh): 14 s (1 k-point for the optics, 21 empty bands) and 65 s (48 empty bands) on 4 vCPUs (AMD EPYC).", "Together these used 8.5 vCPU-minutes."]}}